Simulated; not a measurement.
{"material": "amorphous SiO₂/largely crystalline HfO₂ with an oxide layer of Mo, at 10.9×10¹⁴ cations/cm²", "family": "thinner and thicker dipole layers between amorphous silica and largely crystalline hafnia", "design": {"dopant": "Mo", "codopant": null, "share": 50, "cations": 12}, "added_cations_1e14_per_cm2": {"Mo": 10.88}, "method": "Learned potentials made this structure. NEP89 quenched the two films, and PET-MAD relaxed them, and then, with every mass set to 25 u, melted the middle of the stack at 5000 K, held it at 3200 K for 4.5 ps, cooled it to 1400 K in 9 ps and then to 100 K, and relaxed it. r²SCAN at 500 eV (PAW, Γ point, dipole correction) then relaxed it for up to 12 steps, towards 0.12 eV/Å. Atoms tagged 0 stayed where the potentials put them, and those tagged 2 moved as one body. The undoped stacks' and crystalline oxides' values were calculated beforehand in the DFT code, with the same PAW files. A threshold shift is the vacuum step of a blank, which is the same stack with a layer of HfO₂, less this stack's. The blank's layer has as many cations as this one. What HSE06 adds to the blank is taken from a blank with eight. No cell was tested for whether bonds still join the silica to the hafnia.", "check_against_measurements": "At this dose the method failed its check. With La, Al and Y, mean shifts from the blank were 0.37 V off, where predicting no shift gives 0.29, though the three came out in the measured order. From the stack with no layer, which wasn't the check's zero, they were 0.20 V off. The measured values were interpolated or scaled from other doses, and the other elements and quantities are unchecked at this one. No measured shift was compared for Mo.", "limits": "There is no silicon channel, gate metal or fixed charge, and the layer was put at the interface by hand. The potentials have no explicit long-range electrostatics. PET-MAD's energies favour large dipoles more than r²SCAN's do, so it probably exaggerates differences between layers. The slab's free faces can set its gap. The melt's height is fixed by an assumed volume for each oxide, which the added thickness mostly repeats.", "note": "This is one small glass. Its step scatters from glass to glass by 0.6 to 1.2 V, depending on the layer, so only the mean of many is a prediction. A state's shares are as the DFT code divides it among the atoms, and another division would give other shares.", "zero_of_the_shifts": "The blank only adds HfO₂ to HfO₂, which should shift nothing, yet its vacuum step lies 0.41 ± 0.05 V from that of the stack with no layer, for an unknown cause. So the zero of these shifts is unsure by about that much, and those from the blank were mostly more negative than the measured ones.", "threshold_shift_of_all_cells_V": {"mean": -0.455, "standard_error": 0.092, "cells": 126, "mean_from_the_stack_with_no_layer": -0.041}, "r2SCAN": {"vacuum_step_hafnia_less_silica_eV": -0.098, "slab_gap_eV": 1.624, "highest_filled_state_shares": {"O": 0.95, "Si": 0.0, "Hf": 0.05, "Mo": 0.0}, "lowest_empty_state_shares": {"O": 0.38, "Si": 0.0, "Hf": 0.03, "Mo": 0.59}, "threshold_shift_V": -1.452, "largest_force_left_eV_per_angstrom": 0.108, "dopants": {"Mo": {"effective_coordination_number": 3.92, "oxygen_bond_angstrom": 1.783, "share_of_its_oxygens_on_Si": 0.13, "share_of_its_oxygens_on_Hf": 0.41}}, "Si_O_Si_bridges": 45, "oxygens_on_one_Si": 6, "O_O_bonds": 0}, "structure_from_the_learned_potentials": {"cell_angstrom": [10.5, 10.5, 33.0], "elements": "O Si O Si O O O Si O O Si Si O O Si Si O Si O Si O O O O O O Si O O Si Si O Si O O O O O O O O O Si O Si Si Si Si O O O O O O O O Si Si O O O O Si Si O O Si O O O O Si O O Hf O Hf O O O O O O O Hf Hf O Hf O O O O O O O O O O O Hf O Hf O O O Hf Hf O Hf O Hf O O O O Hf O O O O O Hf Hf Hf O Hf O Hf O O O O O Hf Hf O Hf Hf Hf O Hf O Hf O O O O O O Mo O O O O O Mo O Mo O O Mo O O Mo Mo O O O O Mo Mo O O O O Mo O O Mo Mo O O O O Mo O O O O O O O", "tags": "100110101110011100010110001110011100100000011001011110001000101100111110121121111111111222122111222222212111222122212121222111112221211222211122111111111111111111111111111111111111111111111111", "positions_angstrom": [[2.131, 2.246, 12.357], [8.084, 5.656, 6.657], [2.458, 1.23, 7.853], [1.318, 0.873, 12.12], [4.224, 6.038, 9.925], [4.621, 7.228, 5.562], [2.409, 3.114, 9.898], [8.967, 0.831, 7.241], [4.022, 6.896, 12.265], [5.627, 8.077, 10.439], [2.818, 3.384, 11.429], [7.81, 8.662, 6.858], [7.625, 8.585, 8.491], [8.885, 3.278, 15.204], [2.469, 6.422, 12.097], [6.508, 9.118, 9.588], [8.011, 5.58, 8.285], [2.859, 3.557, 5.824], [8.404, 7.239, 6.33], [7.652, 4.853, 11.832], [5.014, 1.647, 7.3], [6.379, 5.838, 11.584], [10.396, 0.841, 12.876], [6.356, 9.006, 6.226], [0.539, 3.223, 8.021], [4.599, 8.04, 8.025], [5.777, 2.492, 11.395], [8.549, 7.396, 10.644], [5.914, 1.915, 15.079], [5.016, 5.669, 5.976], [3.93, 6.607, 8.451], [7.385, 9.778, 10.779], [1.246, 7.39, 9.314], [2.3, 4.832, 11.899], [9.648, 1.973, 6.292], [4.716, 5.544, 7.554], [1.218, 0.751, 10.494], [10.43, 6.488, 9.009], [6.643, 5.344, 5.892], [5.637, 10.237, 8.815], [2.336, 6.854, 8.209], [2.965, 3.714, 7.435], [6.07, 1.26, 8.446], [7.055, 3.356, 11.864], [5.129, 6.702, 11.097], [10.417, 3.417, 6.503], [4.815, 8.59, 6.496], [8.612, 8.875, 11.342], [9.85, 0.458, 8.536], [9.918, 9.616, 10.854], [7.974, 1.046, 13.641], [6.246, 8.865, 19.5], [1.734, 7.181, 10.862], [3.967, 4.629, 5.229], [7.546, 1.38, 7.799], [0.984, 8.976, 9.101], [6.387, 0.918, 13.866], [3.644, 0.997, 6.711], [3.87, 9.921, 6.281], [9.304, 4.615, 6.272], [4.423, 3.362, 11.553], [1.226, 3.705, 5.52], [8.925, 6.149, 9.579], [9.216, 0.023, 13.648], [8.76, 9.914, 6.453], [3.258, 1.998, 5.464], [0.241, 10.26, 9.664], [7.266, 7.658, 15.358], [5.949, 2.098, 9.828], [8.747, 4.922, 10.628], [1.807, 6.778, 13.562], [2.073, 2.758, 8.388], [7.225, 5.434, 20.641], [3.128, 9.138, 25.949], [8.45, 4.154, 21.867], [8.369, 7.876, 24.1], [1.375, 8.024, 26.235], [4.934, 6.017, 21.979], [6.9, 7.892, 21.932], [8.168, 0.144, 23.533], [1.125, 2.467, 23.894], [10.454, 4.911, 22.454], [5.837, 0.325, 22.2], [3.131, 0.196, 22.711], [6.699, 1.602, 23.622], [3.263, 6.568, 23.666], [10.359, 10.377, 22.246], [10.126, 0.111, 27.338], [8.374, 4.208, 27.764], [4.873, 4.208, 27.771], [8.644, 10.153, 17.518], [8.377, 1.402, 27.713], [1.378, 9.462, 27.761], [4.82, 7.872, 24.1], [6.024, 6.073, 18.57], [1.4, 7.376, 24.129], [10.125, 9.138, 25.948], [8.374, 9.46, 27.764], [4.875, 6.651, 27.714], [3.127, 5.358, 27.34], [10.122, 1.361, 25.753], [3.128, 0.107, 27.34], [1.372, 6.652, 27.706], [4.416, 1.903, 17.659], [1.371, 1.404, 27.71], [9.943, 1.375, 23.563], [10.073, 6.567, 23.562], [2.742, 4.649, 23.223], [6.626, 0.109, 27.34], [3.128, 3.888, 25.949], [8.374, 2.773, 26.238], [8.395, 2.66, 24.097], [6.622, 3.889, 25.95], [3.127, 1.361, 25.758], [4.876, 9.459, 27.767], [1.412, 3.466, 22.171], [6.62, 6.612, 25.758], [3.459, 3.182, 21.351], [6.623, 9.14, 25.948], [1.604, 1.736, 20.82], [10.125, 6.61, 25.753], [8.374, 8.024, 26.237], [6.624, 5.357, 27.342], [0.327, 0.317, 20.325], [4.936, 2.495, 24.082], [4.075, 5.861, 17.589], [1.404, 4.112, 20.01], [5.704, 7.077, 20.474], [1.378, 4.21, 27.763], [3.127, 6.611, 25.756], [4.879, 1.402, 27.716], [8.459, 7.23, 19.052], [8.377, 6.649, 27.708], [4.731, 3.982, 22.751], [6.472, 6.692, 23.652], [10.126, 3.886, 25.948], [4.875, 8.021, 26.239], [1.377, 2.772, 26.236], [10.126, 5.358, 27.337], [2.26, 6.832, 21.784], [8.562, 9.062, 22.292], [6.608, 4.665, 15.211], [4.874, 2.771, 26.24], [6.624, 1.363, 25.756], [4.043, 0.962, 20.014], [5.653, 1.262, 12.452], [9.99, 7.841, 16.978], [9.928, 7.715, 22.004], [9.912, 1.774, 19.058], [5.399, 2.876, 16.602], [6.776, 1.087, 19.152], [6.681, 3.362, 17.614], [8.383, 5.233, 13.223], [8.695, 9.942, 20.283], [4.308, 4.289, 16.334], [2.685, 9.779, 14.561], [4.85, 7.297, 16.506], [3.168, 2.596, 19.513], [6.211, 9.63, 17.048], [4.281, 8.594, 21.226], [7.422, 10.067, 18.9], [2.28, 6.178, 16.61], [6.644, 3.164, 22.202], [8.308, 4.84, 15.085], [7.866, 5.679, 18.776], [3.216, 0.747, 15.181], [0.931, 7.015, 19.37], [9.703, 10.203, 15.143], [0.597, 10.028, 18.289], [1.359, 5.767, 15.094], [10.27, 9.471, 16.813], [9.142, 4.379, 19.641], [8.107, 5.45, 23.323], [1.698, 4.179, 14.714], [0.176, 4.014, 17.326], [4.248, 10.367, 21.512], [8.751, 9.094, 12.947], [6.075, 9.904, 14.302], [2.211, 7.655, 20.248], [5.89, 8.593, 15.684], [3.907, 4.123, 18.962], [2.156, 10.114, 12.79], [10.112, 5.92, 15.194], [1.467, 9.151, 15.718], [0.117, 3.408, 18.896], [8.341, 5.392, 17.073], [1.885, 9.431, 20.433], [5.059, 5.274, 24.234], [9.784, 2.532, 21.853], [1.899, 2.282, 18.347], [4.004, 8.636, 14.629], [3.729, 7.009, 19.314]]}, "structure_after_r2SCAN": {"cell_angstrom": [10.5, 10.5, 33.0], "elements": "O Si O Si O O O Si O O Si Si O O Si Si O Si O Si O O O O O O Si O O Si Si O Si O O O O O O O O O Si O Si Si Si Si O O O O O O O O Si Si O O O O Si Si O O Si O O O O Si O O Hf O Hf O O O O O O O Hf Hf O Hf O O O O O O O O O O O Hf O Hf O O O Hf Hf O Hf O Hf O O O O Hf O O O O O Hf Hf Hf O Hf O Hf O O O O O Hf Hf O Hf Hf Hf O Hf O Hf O O O O O O Mo O O O O O Mo O Mo O O Mo O O Mo Mo O O O O Mo Mo O O O O Mo O O Mo Mo O O O O Mo O O O O O O O", "tags": "100110101110011100010110001110011100100000011001011110001000101100111110121121111111111222122111222222212111222122212121222111112221211222211122111111111111111111111111111111111111111111111111", "positions_angstrom": [[2.093, 2.247, 12.348], [8.084, 5.656, 6.657], [2.458, 1.23, 7.853], [1.222, 0.916, 12.091], [4.211, 6.031, 9.918], [4.621, 7.228, 5.562], [2.413, 3.102, 9.893], [8.967, 0.831, 7.241], [4.011, 6.853, 12.266], [5.614, 8.068, 10.438], [2.797, 3.381, 11.428], [7.81, 8.662, 6.858], [7.625, 8.585, 8.491], [8.712, 3.168, 15.109], [2.445, 6.414, 12.087], [6.502, 9.111, 9.591], [8.011, 5.58, 8.285], [2.859, 3.557, 5.824], [8.404, 7.239, 6.33], [7.629, 4.806, 11.784], [5.014, 1.647, 7.3], [6.368, 5.802, 11.522], [10.262, 0.962, 12.766], [6.356, 9.006, 6.226], [0.539, 3.223, 8.021], [4.599, 8.04, 8.025], [5.73, 2.476, 11.368], [8.548, 7.371, 10.649], [5.745, 1.712, 14.986], [5.016, 5.669, 5.976], [3.93, 6.607, 8.451], [7.386, 9.754, 10.786], [1.246, 7.392, 9.31], [2.262, 4.832, 11.858], [9.648, 1.973, 6.292], [4.716, 5.544, 7.554], [1.189, 0.771, 10.468], [10.43, 6.488, 9.009], [6.643, 5.344, 5.892], [5.637, 10.237, 8.815], [2.336, 6.854, 8.209], [2.965, 3.714, 7.435], [6.07, 1.26, 8.446], [7.027, 3.312, 11.827], [5.117, 6.686, 11.09], [10.417, 3.417, 6.503], [4.815, 8.59, 6.496], [8.618, 8.852, 11.34], [9.85, 0.458, 8.536], [9.913, 9.595, 10.836], [7.847, 0.988, 13.576], [5.96, 8.764, 19.29], [1.739, 7.197, 10.852], [3.967, 4.629, 5.229], [7.546, 1.38, 7.799], [0.984, 8.976, 9.101], [6.263, 0.778, 13.758], [3.644, 0.997, 6.711], [3.87, 9.921, 6.281], [9.304, 4.615, 6.272], [4.398, 3.369, 11.568], [1.226, 3.705, 5.52], [8.928, 6.134, 9.582], [9.158, 0.073, 13.578], [8.76, 9.914, 6.453], [3.258, 1.998, 5.464], [0.233, 10.254, 9.657], [7.086, 7.431, 15.099], [5.905, 2.125, 9.794], [8.748, 4.883, 10.6], [1.721, 6.757, 13.521], [2.073, 2.758, 8.388], [6.984, 5.387, 20.493], [2.76, 9.104, 25.763], [8.113, 4.068, 21.764], [8.008, 7.847, 23.91], [1.008, 7.99, 26.049], [4.657, 5.92, 21.775], [6.573, 7.842, 21.738], [7.813, 0.113, 23.331], [0.774, 2.421, 23.715], [10.104, 4.851, 22.303], [5.447, 0.263, 22.024], [2.777, 0.074, 22.584], [6.335, 1.548, 23.443], [2.896, 6.53, 23.503], [10.03, 10.305, 22.099], [9.759, 0.077, 27.152], [8.007, 4.175, 27.578], [4.506, 4.174, 27.585], [8.424, 10.046, 17.328], [8.01, 1.369, 27.526], [1.01, 9.429, 27.575], [4.461, 7.83, 23.889], [5.801, 5.956, 18.424], [1.035, 7.328, 23.93], [9.758, 9.105, 25.762], [8.007, 9.427, 27.577], [4.508, 6.617, 27.528], [2.76, 5.324, 27.154], [9.755, 1.327, 25.567], [2.76, 0.074, 27.154], [1.005, 6.619, 27.52], [4.166, 1.788, 17.509], [1.004, 1.37, 27.524], [9.592, 1.326, 23.398], [9.712, 6.519, 23.39], [2.398, 4.617, 23.025], [6.258, 0.075, 27.154], [2.761, 3.855, 25.763], [8.006, 2.739, 26.052], [8.038, 2.633, 23.881], [6.254, 3.856, 25.764], [2.76, 1.328, 25.572], [4.509, 9.426, 27.581], [1.072, 3.428, 22.017], [6.253, 6.578, 25.572], [3.127, 3.089, 21.21], [6.256, 9.106, 25.762], [1.26, 1.688, 20.641], [9.758, 6.577, 25.567], [8.007, 7.99, 26.051], [6.257, 5.324, 27.156], [0.037, 0.217, 20.205], [4.585, 2.449, 23.902], [3.891, 5.737, 17.435], [1.128, 4.058, 19.852], [5.424, 6.986, 20.304], [1.011, 4.177, 27.577], [2.759, 6.578, 25.57], [4.512, 1.368, 27.53], [8.239, 7.157, 18.876], [8.009, 6.616, 27.521], [4.39, 3.939, 22.591], [6.115, 6.657, 23.48], [9.759, 3.853, 25.762], [4.508, 7.988, 26.053], [1.01, 2.739, 26.05], [9.759, 5.325, 27.151], [1.952, 6.778, 21.578], [8.222, 9.006, 22.124], [6.414, 4.486, 14.95], [4.507, 2.738, 26.054], [6.257, 1.33, 25.57], [3.706, 0.901, 19.862], [5.565, 1.196, 12.347], [9.794, 7.791, 16.727], [9.575, 7.651, 21.827], [9.617, 1.646, 18.887], [5.175, 2.721, 16.46], [6.46, 0.947, 18.903], [6.451, 3.224, 17.466], [8.342, 5.193, 13.169], [8.388, 9.844, 20.093], [4.133, 4.174, 16.176], [2.547, 9.778, 14.535], [4.695, 7.104, 16.265], [2.85, 2.534, 19.394], [6.072, 9.408, 16.836], [3.99, 8.5, 21.044], [7.144, 9.94, 18.69], [2.075, 6.076, 16.536], [6.282, 3.1, 22.017], [8.107, 4.72, 15.001], [7.656, 5.596, 18.657], [3.13, 0.746, 15.101], [0.69, 7.058, 19.168], [9.717, 10.339, 15.065], [0.363, 9.907, 18.219], [1.199, 5.684, 14.997], [10.078, 9.434, 16.7], [8.875, 4.273, 19.485], [7.752, 5.403, 23.174], [1.583, 4.11, 14.6], [-0.127, 3.89, 17.2], [3.867, 10.272, 21.353], [8.781, 9.091, 12.939], [5.989, 9.73, 14.087], [1.989, 7.629, 20.061], [5.736, 8.398, 15.454], [3.646, 4.02, 18.814], [1.948, 10.11, 12.793], [9.962, 5.784, 15.104], [1.384, 9.171, 15.743], [-0.146, 3.268, 18.76], [8.07, 5.285, 16.932], [1.687, 9.417, 20.331], [4.693, 5.241, 24.061], [9.461, 2.462, 21.675], [1.615, 2.216, 18.179], [3.851, 8.61, 14.511], [3.488, 6.935, 19.116]]}, "run_times": ["melt and quench of 2 cells with the learned potential PET-MAD, 64 runs (192 atoms): 2,609 to 7,186 s each on 4 vCPUs (AMD EPYC, Intel Xeon).", "r²SCAN relaxation, 127 runs (192 atoms): 134 to 1,825 s each on 16 vCPUs (AMD EPYC, Intel Xeon).", "HSE06 single point, 4 runs (192 atoms): 673 to 874 s each on 16 vCPUs (AMD EPYC)."]}